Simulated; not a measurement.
{"formula": "Sc8NiIn3", "space_group": "P6_3mc", "property": "relaxed structure and formation energy", "method": {"name": "r²SCAN", "program": "dft", "known_error": "On alloys and other crystals with few anions or none in our tests, it missed measured formation enthalpies by 0.05 eV per atom and volumes by 1.5% on average. Its competing phases and elements may have used any of our builds. Put on one zero, their energies agreed within 0.13 meV per atom in nine of ten, but about one magnetic run in fifty ended in another state."}, "notes": ["A learned potential took the relaxation's first steps, and DFT finished it. No distortion of lower symmetry was looked for, except any that an order of spins or orbitals brings, so the crystal may be unstable against one.", "The hull is built from a list of measured and predicted phases of these elements, in the same method. Most of those were relaxed by a learned potential and then loosely by DFT, which in a few left the potential's cell as it was.", "In our tests the cohesive energies of 22 transition metals missed by 0.4 eV per atom on average, and a compound carries its elements' errors in proportion.", "The states at the Fermi level are averaged over about 0.1 eV.", "A label such as Sc1 counts that element's sites, in the structure's order.", "The formation energy is relative to hcp Sc (ferromagnetic in r²SCAN, unlike the real metal; the moments lower that metal by about 40 meV per Sc atom), ferromagnetic fcc Ni and tetragonal In.", "Our list of phases has no other structure of this formula, so none was compared."], "caution": "Some of these results are doubtful; see the notes after them.", "structure": {"cell": {"a": 9.764, "c": 6.412}, "sites": [["Sc", "2a", 0, 0, 0], ["Sc", "2b", "1/3", "2/3", 0.1067], ["Sc", "6c", 0.1784, 0.8216, 0.7702], ["Sc", "6c", 0.4723, 0.5277, 0.4888], ["Ni", "2b", "1/3", "2/3", 0.7156], ["In", "6c", 0.1638, 0.8362, 0.2455]], "relaxed_in": "r²SCAN", "before_relaxation": {"source": "a guess, made by putting other elements into another crystal's structure, and relaxing or resizing it with learned potentials", "space_group": "P6_3mc", "cell": {"a": 9.794, "c": 6.424}, "sites": [["Sc", "2a", 0, 0, 0], ["Sc", "2b", "1/3", "2/3", 0.1098], ["Sc", "6c", 0.1775, 0.8225, 0.7712], ["Sc", "6c", 0.4727, 0.5273, 0.4933], ["Ni", "2b", "1/3", "2/3", 0.7236], ["In", "6c", 0.1646, 0.8354, 0.2471]]}}, "values": {"formation_energy_eV_per_atom": -0.453, "energy_above_hull_meV_per_atom": 0, "cohesive_energy_eV_per_atom": 4.13, "band_gap_eV": 0.0, "states_at_fermi_level_per_eV_per_atom": 0.52, "unenhanced_sommerfeld_coefficient_mJ_per_K2_per_mol_of_atoms": 1.23, "density_g_per_cm3": 4.79, "volume_Å3_per_atom": 22.06, "magnetic_order": "antiferromagnetic", "kind_of_order_is_decided_in_this_method": false, "net_moment_μB_per_formula_unit": 0.0, "dimensions_of_bonding": 3, "is_polar": true, "nearest_neighbours_Å": {"Sc–Ni": 2.51, "Sc–In": 2.91}, "neighbours": {"Sc1": "6 In (3 at 3.19 and 3 at 3.21 Å) and 8 Sc (2 at 3.21, 3 at 3.36 and 3 at 3.48 Å)", "Sc2": "1 Ni at 2.51 Å, 3 In at 3.00 Å and 9 Sc (3 at 3.37 and 6 at 3.39 Å)", "Sc3": "1 Ni at 2.64 Å, 4 In (2 at 2.91, 1 at 3.06 and 1 at 3.37 Å) and 7 Sc at 3.08 to 3.48 Å [distorted anticuboctahedron]", "Sc4": "1 Ni at 2.76 Å, 4 In (2 at 3.07 and 2 at 3.51 Å) and 8 Sc at 3.08 to 3.39 Å", "Ni": "7 Sc (1 at 2.51, 3 at 2.64 and 3 at 2.76 Å)", "In": "11 Sc at 2.91 to 3.51 Å"}, "lowest_mixture_of_other_formulas": [{"formula": "Sc2In", "space_group": "P6_3/mmc", "share_of_atoms": 0.7, "formation_energy_eV_per_atom": -0.477, "structure_is_from": "the Materials Project"}, {"formula": "Sc12Ni5In", "space_group": "Immm", "share_of_atoms": 0.3, "formation_energy_eV_per_atom": -0.371, "structure_is_from": "Alexandria"}], "energy_above_that_mixture_meV_per_atom": -8}, "notes_on_the_results": {"notes": ["The relaxed crystal is itself among the listed phases, one built by analogy with a form of Lu₈CoIn₃.", "The magnetic order is undecided, since the lowest states are too close to rank with confidence. DFT often gives a metal weak moments that the real one lacks, so this one's may not be real."]}, "run_times": {"relaxation_and_ground_state": ["The learned potential PET-OMat, first guess at the structure, which DFT may not use (24 atoms): 8 s on 4 vCPUs (AMD EPYC).", "r²SCAN single point, 2 runs (24 atoms): 28 s (96 k-points, light settings) and 1.7 min (36 k-points, spin-polarised) on 4 vCPUs (AMD EPYC).", "r²SCAN single point, 9 runs (spin-polarised): from 34 s (24 atoms, 96 k-points, light settings) to 5.7 min (48 atoms, 48 k-points, light settings) on 16 vCPUs, summing to 19 min.", "r²SCAN relaxation (24 atoms, 96 k-points, spin-polarised, 5 steps): 60 s on 16 vCPUs (AMD EPYC).", "r²SCAN single point with band energies (48 atoms, 144 k-points, bands at 64 k-points, spin-polarised): 9.6 min on 16 vCPUs (AMD EPYC).", "Together these used 8.1 vCPU-hours."]}}